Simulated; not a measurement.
{"formula": "Be2GeSiAs4", "space_group": "I-4", "property": "point defect", "of": {"defect": "Ge on Si's site"}, "method": {"name": "r²SCAN supercell at one k-point, searched from several starting structures in PBEsol, corrected for its size, and set against HSE06's band edges", "program": "VASP 6.6.1, with our DFT code for the band edges and the permittivity, and pydefect 0.10.1 for the correction", "known_error": "This sort of defect wasn't checked systematically, but donors' levels deeper than 0.1 eV were 0.4 eV from measured ones on average, and anion vacancies' 0.6 eV; formation energies were 0.5 eV off for Schottky and Frenkel pairs, nearly all in halides, and a like calculation of neutral oxygen vacancies was 0.8 eV off."}, "notes": ["Charges from +2 to −2 were calculated, in a supercell of 48 atoms whose images lie 10.0 Å apart. There, at one mean-value k-point, away from Γ, VASP relaxed 15 defect structures with PBEsol, and then, with r²SCAN, the best at each charge that the defect held. A relaxation stops, often at its first step in the second functional, once it is predicted to gain under 4 meV more in the first or 8 meV in the second, and that gain is counted. One that runs out of steps may have up to 50 meV left. The size correction (after Kumagai and Oba) uses a static permittivity of 11.3 to 11.6 by axis.", "An electron that might trap itself beside it wasn't sought. Only the nearest neighbours are listed, so longer bonds may be left out."], "values": {"host_band_gap_eV": 1.26, "stable_charges": [0], "transition_levels": [], "formation_energy_with_fermi_level_at_valence_band_top_eV": {"0": 0.01}, "formation_energy_with_fermi_level_in_mid_gap_eV": 0.01, "growth_for_these_energies": {"favours_the_defect": "most", "chemical_potentials_from_elements_at_0_K_eV": {"Ge": 0.0, "Si": -0.21}, "in_equilibrium_with": ["solid BeGeAs₂ from the Materials Project", "solid BeSiAs₂ from the Materials Project"]}}, "structure": {"cell": {"a": 5.367, "c": 10.745}, "sites": [["Be", "2a", 0, 0, 0], ["Be", "2c", 0, 0.5, 0.25], ["Ge", "2b", 0, 0, 0.5], ["Si", "2d", 0, 0.5, 0.75], ["As", "8g", 0.2274, 0.2441, 0.1273]], "relaxed_in": "r²SCAN", "starting_structure": "a calculated one from the Open Quantum Materials Database"}, "ground_state": {"method": "r²SCAN", "program": "our DFT code", "energy_above_hull_meV_per_atom": 0, "magnetic_order": "none"}, "notes_on_the_results": {"notes": ["Aligned by the mean electrostatic potential, HSE06's valence-band top lies 0.21 eV below r²SCAN's, and its conduction-band bottom 0.17 eV above r²SCAN's, whose gap is 0.87 eV with the supercell's settings. Unless it is said below, a deep level stays put while those edges move, so its depth changes by that edge's shift.", "The defect is neutral at every Fermi level, with no level in the gap.", "At a charge of 0, it has 4 As at 2.43 Å, where Si had 4 As at 2.37 Å.", "The remaining notes are on the crystal's structure and ground state.", "At its size, the gap in r²SCAN is typically 20 to 40% too narrow, by our tests, and can be under half the real one."]}, "run_times": {"this_property": ["Our DFT code, r²SCAN single point (8 atoms, 75 k-points): 5 s on 4 vCPUs (AMD EPYC).", "Our DFT code, HSE06 single point with band energies (8 atoms, 5×5×5 k-mesh, bands at 2 k-points): 59 s on 16 vCPUs (AMD EPYC).", "Our DFT code, r²SCAN single point with band energies (8 atoms, 128 k-points, bands at 4 k-points): 10 s on 4 vCPUs (AMD EPYC).", "Our DFT code, r²SCAN DFPT Γ-point phonons, permittivity and Born charges with their ground state (8 atoms, 128 k-points, 432-point k-mesh for the density and further k-points of its own for the field's response): 75 s on 16 vCPUs (AMD EPYC).", "pydefect, finite-size charge corrections, 12 runs: 2 s each on 4 vCPUs (AMD EPYC), summing to 24 s.", "Its runs, timed or not, include those on the perfect crystal, and any on an element, but not those behind its hull of competing phases."]}}